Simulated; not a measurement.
{"material": "amorphous P₀.₇Al₀.₃O₂.₂ on GaSb", "family": "amorphous insulators on silicon, germanium and other cubic channels", "design": {"channel": "GaSb", "host": "P", "guest": "Al", "share": 0.3, "nitrogen": 0}, "what": "one cell of amorphous P₀.₇Al₀.₃O₂.₂", "formula": "Al11O79P25", "method": "Quenched from the melt with the learned potential PET-MAD, which also gave the vibrations, and relaxed with its cell in r²SCAN (our DFT code). The gap with vibrations is from one snapshot, so its difference from the gap at rest is noisy. A gap is at Γ. It passes over one filled level for every 20 anions, and up to as many empty ones that are spread over fewer than ten atoms. The optical permittivity is from r²SCAN in VASP.", "check_against_measurements": {"summary": "This method failed its check, against internal photoemission from one group on 12 channels and photoemission from seven groups on silicon. Between channels, a change in the insulator's conduction edge over the channel's valence edge was 0.68 eV off (root mean square), where 0.5 was allowed and predicting no change gives 0.70. A change of insulator was 0.69 eV off for electrons, against 0.64, and 0.87 for holes, against 0.92. Without silica, both were about twice as far off as predicting no change. Against internal photoemission, the conduction edges of insulators other than silica lay 0.5 eV too low on silicon, on average, and 0.5 eV too high on germanium. Barriers for holes were 0.7 eV too high on average, and Al₂O₃'s and HfO₂'s on silicon 0.9 to 2.3 eV too high. Nine of the alloy channels weren't compared, SiGe among them. The channel's gap, which the barrier for electrons subtracts, is unchecked, as are the density, the permittivity and the bonds.", "properties": {}}, "caveats": ["By our own rule, a cell is partly crystallised if its cations' strongest Bragg peak is over half a perfect crystal's. Glassy ones have 0.15 to 0.4 of it, and some lie between.", "The hybrid's gaps of these glasses can miss those of real films by about 2 eV either way. Silica's is 9.9 eV against a measured 8.9 (Afanas'ev and Stesmans, 2000)."], "quench_ps": 13.8, "partly_crystallised": false, "density_g_cm3": 2.021, "optical_permittivity_zz": 1.985, "gap_ev": {"r2scan": 5.685, "hse06": 6.791, "dielectric_dependent_pbe0": 10.239, "dielectric_dependent_pbe0_with_vibrations": 9.532}, "cations": {"Al": {"anions_around": 4.364, "median_bond_angstrom": 1.778}, "P": {"anions_around": 4.0, "median_bond_angstrom": 1.541}}, "largest_force_left_ev_angstrom": 0.043, "structure_from_learned_potential": {"lattice_angstrom": [[12.365, 0.0, 0.0], [0.0, 12.365, 0.0], [0.0, 0.0, 12.365]], "sites_fractional": [["O", 0.3459, 0.9518, 0.1883], ["O", 0.0145, 0.5623, 0.7847], ["O", 0.6647, 0.7189, 0.4242], ["O", 0.5383, 0.4173, 0.6524], ["P", 0.4823, 0.3079, 0.6738], ["O", 0.5123, 0.9063, 0.7036], ["O", 0.2112, 0.2756, 0.2955], ["P", 0.1628, 0.8453, 0.6907], ["P", 0.9061, 0.5014, 0.802], ["P", 0.0953, 0.515, 0.2934], ["O", 0.9818, 0.4824, 0.3527], ["Al", 0.0235, 0.1154, 0.1542], ["P", 0.3745, 0.9884, 0.3028], ["O", 0.6754, 0.7287, 0.0082], ["Al", 0.7196, 0.2531, 0.3423], ["O", 0.8037, 0.6988, 0.5733], ["Al", 0.4977, 0.5428, 0.6003], ["P", 0.4158, 0.1525, 0.0705], ["P", 0.516, 0.5359, 0.9316], ["P", 0.862, 0.5747, 0.5855], ["O", 0.8284, 0.5544, 0.7054], ["O", 0.434, 0.114, 0.499], ["O", 0.7386, 0.1829, 0.2132], ["O", 0.6579, 0.3679, 0.2596], ["P", 0.675, 0.4848, 0.2283], ["P", 0.3141, 0.6008, 0.552], ["O", 0.4533, 0.7415, 0.3269], ["O", 0.3373, 0.0884, 0.9993], ["O", 0.0084, 0.406, 0.0074], ["O", 0.3215, 0.3338, 0.8922], ["O", 0.398, 0.5248, 0.4954], ["Al", 0.388, 0.8591, 0.7588], ["O", 0.1055, 0.9541, 0.6618], ["O", 0.9353, 0.8578, 0.9841], ["O", 0.2955, 0.7055, 0.4879], ["O", 0.2915, 0.6061, 0.9676], ["P", 0.6838, 0.7151, 0.5439], ["P", 0.8949, 0.7865, 0.0784], ["O", 0.8391, 0.337, 0.3662], ["O", 0.1877, 0.0578, 0.8718], ["O", 0.9123, 0.0625, 0.2265], ["O", 0.237, 0.915, 0.0089], ["O", 0.0593, 0.6338, 0.255], ["O", 0.2263, 0.6103, 0.7831], ["P", 0.09, 0.7229, 0.1687], ["O", 0.5864, 0.5518, 0.2795], ["O", 0.719, 0.9919, 0.2563], ["O", 0.1651, 0.1014, 0.1896], ["O", 0.7867, 0.5224, 0.291], ["O", 0.5075, 0.0953, 0.1226], ["O", 0.8999, 0.4097, 0.1834], ["O", 0.6066, 0.026, 0.5614], ["P", 0.673, 0.8016, 0.1061], ["O", 0.6136, 0.2007, 0.4348], ["O", 0.5085, 0.288, 0.8039], ["O", 0.1493, 0.8499, 0.8162], ["O", 0.0199, 0.2558, 0.1505], ["O", 0.3204, 0.9184, 0.3862], ["O", 0.8086, 0.0261, 0.9891], ["O", 0.6648, 0.8351, 0.5921], ["Al", 0.0875, 0.9816, 0.8026], ["P", 0.3561, 0.623, 0.0779], ["O", 0.6542, 0.7414, 0.2095], ["Al", 0.2747, 0.8473, 0.1278], ["O", 0.498, 0.9928, 0.3086], ["O", 0.6974, 0.5128, 0.1098], ["O", 0.1733, 0.8012, 0.217], ["O", 0.6294, 0.5591, 0.9026], ["O", 0.3223, 0.5493, 0.1621], ["O", 0.1873, 0.5125, 0.3639], ["O", 0.0964, 0.442, 0.1898], ["O", 0.8427, 0.5454, 0.9001], ["O", 0.3637, 0.7442, 0.0954], ["P", 0.3224, 0.6345, 0.8473], ["P", 0.2474, 0.1782, 0.2428], ["P", 0.5459, 0.1432, 0.5201], ["P", 0.8759, 0.4343, 0.3059], ["O", 0.3667, 0.9607, 0.855], ["O", 0.803, 0.1296, 0.3861], ["Al", 0.7501, 0.5961, 0.9936], ["P", 0.9193, 0.9937, 0.9655], ["O", 0.8688, 0.6712, 0.0562], ["Al", 0.5771, 0.6889, 0.314], ["O", 0.9581, 0.001, 0.8479], ["Al", 0.0981, 0.6045, 0.6732], ["O", 0.4837, 0.862, 0.5113], ["O", 0.1146, 0.6847, 0.0599], ["O", 0.5624, 0.2163, 0.6276], ["Al", 0.383, 0.7977, 0.4297], ["O", 0.5985, 0.8988, 0.098], ["O", 0.9076, 0.3838, 0.7891], ["P", 0.7986, 0.0879, 0.2705], ["O", 0.3251, 0.1053, 0.3147], ["O", 0.1111, 0.7463, 0.6435], ["O", 0.3771, 0.7444, 0.8428], ["O", 0.3926, 0.6298, 0.6505], ["O", 0.9792, 0.7942, 0.1729], ["O", 0.3685, 0.2958, 0.6493], ["O", 0.8066, 0.5068, 0.5056], ["P", 0.4366, 0.3182, 0.9037], ["O", 0.2851, 0.8533, 0.6631], ["O", 0.7941, 0.8473, 0.1229], ["O", 0.2074, 0.5533, 0.5872], ["P", 0.0089, 0.3742, 0.1195], ["P", 0.2778, 0.9983, 0.9295], ["Al", 0.5899, 0.002, 0.1978], ["O", 0.9828, 0.5915, 0.5775], ["O", 0.474, 0.2311, 0.9916], ["O", 0.4309, 0.5539, 0.8389], ["O", 0.6085, 0.6346, 0.5983], ["O", 0.5036, 0.4135, 0.9601], ["O", 0.4798, 0.5988, 0.0338], ["O", 0.3398, 0.2136, 0.1481], ["O", 0.0118, 0.041, 0.035], ["P", 0.5605, 0.9109, 0.5902]]}, "structure_after_r2scan": {"lattice_angstrom": [[12.057, -0.383, 0.177], [-0.383, 12.186, 0.532], [0.177, 0.532, 13.101]], "sites_fractional": [["O", 0.3748, 0.9326, 0.1739], ["O", 0.9949, 0.5662, 0.7955], ["O", 0.683, 0.7127, 0.4165], ["O", 0.5202, 0.4063, 0.6428], ["P", 0.4719, 0.2869, 0.6677], ["O", 0.5203, 0.8865, 0.6864], ["O", 0.2497, 0.274, 0.2624], ["P", 0.1601, 0.8555, 0.7036], ["P", 0.8752, 0.5202, 0.8248], ["P", 0.0896, 0.5147, 0.3043], ["O", 0.9707, 0.478, 0.3661], ["Al", 0.028, 0.1317, 0.1431], ["P", 0.3879, 0.9749, 0.2799], ["O", 0.6799, 0.7635, 0.0214], ["Al", 0.7017, 0.2488, 0.3386], ["O", 0.7975, 0.7004, 0.5778], ["Al", 0.4782, 0.5357, 0.5977], ["P", 0.4411, 0.1526, 0.0537], ["P", 0.5094, 0.5359, 0.9221], ["P", 0.8475, 0.5743, 0.6031], ["O", 0.8066, 0.5507, 0.7176], ["O", 0.4128, 0.0991, 0.5039], ["O", 0.7096, 0.1573, 0.223], ["O", 0.6584, 0.3621, 0.2433], ["P", 0.678, 0.4861, 0.2209], ["P", 0.2952, 0.5988, 0.5655], ["O", 0.4594, 0.7196, 0.3484], ["O", 0.3929, 0.0706, 0.981], ["O", 0.9558, 0.4652, 0.0736], ["O", 0.3437, 0.3309, 0.8849], ["O", 0.3678, 0.5184, 0.5109], ["Al", 0.3919, 0.8606, 0.7524], ["O", 0.1149, 0.971, 0.6779], ["O", 0.9462, 0.8739, 0.9875], ["O", 0.2804, 0.7056, 0.4987], ["O", 0.2776, 0.5992, 0.9676], ["P", 0.6828, 0.7133, 0.5311], ["P", 0.9059, 0.7977, 0.0829], ["O", 0.7917, 0.3504, 0.3982], ["O", 0.2154, 0.0555, 0.8836], ["O", 0.9149, 0.0882, 0.2266], ["O", 0.2778, 0.8958, 0.9983], ["O", 0.0541, 0.6274, 0.2489], ["O", 0.2143, 0.6111, 0.7914], ["P", 0.0986, 0.7154, 0.1585], ["O", 0.5987, 0.5456, 0.2848], ["O", 0.7361, 0.9742, 0.2821], ["O", 0.1641, 0.1035, 0.1812], ["O", 0.8012, 0.5167, 0.2677], ["O", 0.5255, 0.1123, 0.1236], ["O", 0.9028, 0.3467, 0.2408], ["O", 0.6004, 0.0263, 0.5468], ["P", 0.6833, 0.8255, 0.1163], ["O", 0.5933, 0.1994, 0.4262], ["O", 0.514, 0.2622, 0.7874], ["O", 0.1517, 0.8538, 0.8231], ["O", 0.0332, 0.2748, 0.1194], ["O", 0.3226, 0.9018, 0.3612], ["O", 0.8122, 0.0327, 0.9778], ["O", 0.6641, 0.8366, 0.5611], ["Al", 0.1082, 0.9935, 0.8113], ["P", 0.3451, 0.5939, 0.0704], ["O", 0.6466, 0.7524, 0.2102], ["Al", 0.3121, 0.8244, 0.1138], ["O", 0.5111, 0.9921, 0.2995], ["O", 0.6888, 0.5292, 0.109], ["O", 0.1988, 0.7802, 0.1973], ["O", 0.6102, 0.6102, 0.9173], ["O", 0.2886, 0.5313, 0.1569], ["O", 0.1804, 0.5205, 0.3725], ["O", 0.0914, 0.4314, 0.2196], ["O", 0.8222, 0.5975, 0.8967], ["O", 0.3891, 0.7131, 0.082], ["P", 0.311, 0.6342, 0.8524], ["P", 0.2641, 0.1736, 0.2144], ["P", 0.5281, 0.1357, 0.5152], ["P", 0.8643, 0.4228, 0.3246], ["O", 0.3882, 0.9662, 0.8345], ["O", 0.8052, 0.1442, 0.3781], ["Al", 0.7401, 0.6294, 0.9999], ["P", 0.9285, 0.0106, 0.9639], ["O", 0.867, 0.6838, 0.0643], ["Al", 0.5865, 0.6818, 0.3193], ["O", 0.9808, 0.0271, 0.8555], ["Al", 0.0822, 0.6119, 0.6886], ["O", 0.4709, 0.8612, 0.506], ["O", 0.1097, 0.6779, 0.0567], ["O", 0.5521, 0.2087, 0.6115], ["Al", 0.3805, 0.7877, 0.4266], ["O", 0.6251, 0.9316, 0.1096], ["O", 0.8569, 0.4023, 0.8538], ["P", 0.8018, 0.0848, 0.2814], ["O", 0.3391, 0.0918, 0.2773], ["O", 0.0964, 0.7593, 0.6637], ["O", 0.3715, 0.7472, 0.8428], ["O", 0.3817, 0.6237, 0.6512], ["O", 0.999, 0.7989, 0.1643], ["O", 0.354, 0.2605, 0.6604], ["O", 0.7916, 0.5057, 0.5311], ["P", 0.4612, 0.3136, 0.881], ["O", 0.2837, 0.8581, 0.6689], ["O", 0.813, 0.8583, 0.1359], ["O", 0.1835, 0.5527, 0.6097], ["P", 0.9959, 0.3843, 0.148], ["P", 0.3121, 0.9916, 0.9214], ["Al", 0.6184, 0.0291, 0.2036], ["O", 0.9717, 0.5958, 0.5964], ["O", 0.5038, 0.2426, 0.9783], ["O", 0.4183, 0.5585, 0.8416], ["O", 0.5932, 0.633, 0.582], ["O", 0.5432, 0.4197, 0.8955], ["O", 0.4511, 0.5282, 0.0308], ["O", 0.3424, 0.2014, 0.107], ["O", 0.0128, 0.0595, 0.0363], ["P", 0.5569, 0.903, 0.5743]]}, "run_times": ["r²SCAN and HSE06 on the channel's crystal in our DFT code (8 atoms): 64 s on 16 vCPUs (AMD EPYC).", "melt, quench and vibrations of the glass with PET-MAD, 6 runs (115 atoms): 2,138 to 3,183 s each on 4 vCPUs (AMD EPYC).", "r²SCAN relaxation of the glass in our DFT code, 6 runs (115 atoms): 130 to 1,609 s each on 16 vCPUs (AMD EPYC, Intel Xeon).", "levels of the glass in our DFT code, once with HSE06 and twice with dielectric-dependent PBE0, 6 runs (115 atoms): 221 to 770 s each on 16 vCPUs (AMD EPYC, Intel Xeon).", "melt and quench of the insulator on the channel with PET-MAD, 10 runs (273 atoms): 757 to 1,792 s each on 16 vCPUs (AMD EPYC, Intel Xeon).", "r²SCAN relaxation of the stack in our DFT code, 10 runs (273 atoms): 435 to 1,713 s each on 16 vCPUs (AMD EPYC, Intel Xeon)."]}